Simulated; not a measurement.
{"series": "CH3CNH* → CH2CNH* + H*, on the clean faces of conductors", "what_changes": "the face", "about": "These values are gathered from the members' own records, and the series may have further members that aren't given here. A pair of members is compared in the methods that have both. The methods disagree on it if two put it in opposite orders, each by more than any stated margin, and it's otherwise too close to tell if one is within that margin. Signs are counted likewise. A percentage is null where the mean size is within the margin. Agreement between methods doesn't show that they're right.", "quantities": [{"quantity": "the reaction's energy, in eV", "methods_and_checks": ["Plane-wave PAW DFT. rev-vdW-DF2 made the structures and vibrations, from starts that learned potentials proposed, and r²SCAN+rVV10, optB88-vdW and RPBE are single points on those structures. optB88-vdW is close kin to rev-vdW-DF2, so their agreement shows little, and RPBE has no dispersion, so it binds large fragments too weakly. A star marks what is adsorbed. Each fragment is alone in its cell on a clean face, where a film that grows is crowded and rough. Energies are electronic, with no zero-point energy unless they say so. Against 9 binding energies of H, O and small molecules on Ru, Rh and Ir, derived from measurements, the mean absolute error was 0.33 eV (29% of the mean size) in rev-vdW-DF2, 0.49 (43%) in r²SCAN+rVV10, 0.33 (29%) in optB88-vdW and 0.29 (25%) in RPBE. In rev-vdW-DF2, all of them were too strong. RPBE's error is mostly that of NH₃ and two alkanes, which it binds too weakly or not at all. In rev-vdW-DF2, 7 differences between them of over 0.2 eV (0.61 on average) were 25% off, and 100% had the right sign. So rev-vdW-DF2 missed our pass mark (0.2 eV and 25%, with differences under 50% off and 85% right in sign). Trends between faces are barely tested. No measured case had a halogen, a precursor or a large ligand, or was on Mo or a compound."], "members": [{"member": "Pt(111)", "rev-vdW-DF2": 0.54, "r²SCAN+rVV10": 0.36, "optB88-vdW": 0.67, "RPBE": 0.84}, {"member": "Rh(111)", "rev-vdW-DF2": 0.15, "r²SCAN+rVV10": 0.08, "optB88-vdW": 0.22, "RPBE": 0.35}], "agreement": {"margin": 0.05, "all methods but RPBE": {"on_each_member's_sign": {"agree": 2, "disagree": 0}, "on_each_pair's_order": {"agree": 1, "disagree": 0}}, "all methods": {"on_each_member's_sign": {"agree": 2, "disagree": 0}, "on_each_pair's_order": {"agree": 1, "disagree": 0}}, "r²SCAN+rVV10 against rev-vdW-DF2": {"on_each_member's_sign": {"agree": 2, "disagree": 0}, "on_each_pair's_order": {"agree": 1, "disagree": 0}, "mean_difference": -0.125, "mean_absolute_difference_as_percent_of_the_mean_size": 36.2, "mean_absolute_difference_in_changes_between_members_as_percent_of_their_mean_size": 28.2}, "optB88-vdW against rev-vdW-DF2": {"on_each_member's_sign": {"agree": 2, "disagree": 0}, "on_each_pair's_order": {"agree": 1, "disagree": 0}, "mean_difference": 0.1, "mean_absolute_difference_as_percent_of_the_mean_size": 29.0, "mean_absolute_difference_in_changes_between_members_as_percent_of_their_mean_size": 15.4}, "RPBE against rev-vdW-DF2": {"on_each_member's_sign": {"agree": 2, "disagree": 0}, "on_each_pair's_order": {"agree": 1, "disagree": 0}, "mean_difference": 0.25, "mean_absolute_difference_as_percent_of_the_mean_size": 72.5, "mean_absolute_difference_in_changes_between_members_as_percent_of_their_mean_size": 25.6}}}, {"quantity": "the barrier, as the rise from the reactants to the highest of them, the top and the products, in eV", "methods_and_checks": ["Plane-wave PAW DFT. rev-vdW-DF2 made the structures and vibrations, from starts that learned potentials proposed, and r²SCAN+rVV10, optB88-vdW and RPBE are single points on those structures. optB88-vdW is close kin to rev-vdW-DF2, so their agreement shows little, and RPBE has no dispersion, so it binds large fragments too weakly. A star marks what is adsorbed. Each fragment is alone in its cell on a clean face, where a film that grows is crowded and rough. Energies are electronic, with no zero-point energy unless they say so. Against 15 barriers of small molecules on Ru, Rh, Ir and NiAl, derived from measurements (three are those of functionals that match molecular beams, one of them RPBE), the mean absolute error was 0.41 eV (46% of the mean size) in rev-vdW-DF2, 0.50 (55%) in r²SCAN+rVV10, 0.35 (39%) in optB88-vdW and 0.16 (18%) in RPBE. On average rev-vdW-DF2 put the 7 from the gas 0.56 eV (77%) too low, the 5 splittings on the surface 0.29 eV (31%) too low and the 3 recombinations 0.28 eV (22%) too high. In rev-vdW-DF2, 29 differences between them of over 0.2 eV (0.87 on average) were 58% off, and 86% had the right sign. So rev-vdW-DF2 missed our pass mark (0.2 eV and 25%, with differences under 50% off and 85% right in sign). RPBE met it. Trends between faces are barely tested. No measured case had a halogen, a precursor or a large ligand, or was on Mo or a silicide."], "members": [{"member": "Pt(111)", "rev-vdW-DF2": 1.34, "r²SCAN+rVV10": 1.32, "optB88-vdW": 1.42, "RPBE": 1.62}, {"member": "Rh(111)", "rev-vdW-DF2": 0.81, "r²SCAN+rVV10": 0.78, "optB88-vdW": 0.89, "RPBE": 0.98}], "agreement": {"margin": 0.05, "all methods but RPBE": {"on_each_member's_sign": {"agree": 2, "disagree": 0}, "on_each_pair's_order": {"agree": 1, "disagree": 0}}, "all methods": {"on_each_member's_sign": {"agree": 2, "disagree": 0}, "on_each_pair's_order": {"agree": 1, "disagree": 0}}, "r²SCAN+rVV10 against rev-vdW-DF2": {"on_each_member's_sign": {"agree": 2, "disagree": 0}, "on_each_pair's_order": {"agree": 1, "disagree": 0}, "mean_difference": -0.025, "mean_absolute_difference_as_percent_of_the_mean_size": 2.3, "mean_absolute_difference_in_changes_between_members_as_percent_of_their_mean_size": 1.9}, "optB88-vdW against rev-vdW-DF2": {"on_each_member's_sign": {"agree": 2, "disagree": 0}, "on_each_pair's_order": {"agree": 1, "disagree": 0}, "mean_difference": 0.08, "mean_absolute_difference_as_percent_of_the_mean_size": 7.4, "mean_absolute_difference_in_changes_between_members_as_percent_of_their_mean_size": 0.0}, "RPBE against rev-vdW-DF2": {"on_each_member's_sign": {"agree": 2, "disagree": 0}, "on_each_pair's_order": {"agree": 1, "disagree": 0}, "mean_difference": 0.225, "mean_absolute_difference_as_percent_of_the_mean_size": 20.9, "mean_absolute_difference_in_changes_between_members_as_percent_of_their_mean_size": 20.8}}}]}